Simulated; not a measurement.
{"formula": "KAgPtF6", "space_group": "P-31c", "property": "effective masses", "method": {"name": "r²SCAN without spin–orbit coupling or phonons, as the bare bands' conductivity masses, averaged over each edge's carriers at 300 K", "program": "The DFT code and BoltzTraP2 26.3.1"}, "notes": ["A carrier's mass is the harmonic mean over directions.", "The distance to the next band is the least at one k-point, among the states within 0.1 eV of the edge.", "Spin–orbit coupling on its heavy atoms can change the masses markedly.", "Coordinates of k are in the reciprocal axes of the conventional cell.", "The remaining notes are on the crystal's structure and ground state.", "r²SCAN puts Cu's and Ag's filled d levels too high, so such a compound's gap is typically 1 to 2 eV too narrow, and can close."], "caution": "Some of these results are doubtful; see the notes after them.", "structure": {"cell": {"a": 6.241, "c": 8.06}, "sites": [["K", "2c", "1/3", "2/3", 0.25], ["Ag", "2b", 0, 0, 0], ["Pt", "2d", "2/3", "1/3", 0.25], ["F", "12i", 0.0792, 0.3998, 0.6159]], "relaxed_in": "r²SCAN", "starting_structure": "a calculated one from the Alexandria database"}, "values": {"electron_mass_mₑ": 2.0, "electron_masses_by_direction_mₑ": {"in the ab plane": 2.1, "along c": 1.8}, "electron_density_of_states_mass_mₑ": 3.0, "effective_density_of_conduction_states_at_300_K_per_cm3": 1.3e+20, "conduction_bottom_at": "near k = (0.66, −0.33, 0.36)", "distance_to_the_next_conduction_band_eV": 0.28, "hole_mass_mₑ": 5.2, "hole_masses_by_direction_mₑ": {"in the ab plane": 5.0, "along c": 5.6}, "hole_density_of_states_mass_mₑ": 15, "effective_density_of_valence_states_at_300_K_per_cm3": 1.4e+21, "valence_top_at": "near k = (0.14, 0.14, 0.27)", "distance_to_the_next_valence_band_eV": 0.0}, "ground_state": {"method": "r²SCAN", "program": "dft", "energy_above_hull_meV_per_atom": 36, "magnetic_order": "none"}, "notes_on_the_results": {"notes": ["With spin–orbit coupling the valence top is at Γ, so the holes' masses may differ from these."], "on_the_method": {"known_error": "We have no test on bands as narrow as its holes', whose masses depend strongly on the functional, and whose real carriers often hop as small polarons."}}, "run_times": {"this_property": ["r²SCAN single point with band energies, 2 runs (18 atoms, 48 k-points): 7 s (bands at 2 k-points) and 14 s (bands at 32 k-points) on 4 vCPUs (Intel Xeon).", "r²SCAN single point with band energies, 4 runs (18 atoms, 48 k-points): from 7 s (bands at 213 k-points) to 31 s (bands at 320 k-points) on 16 vCPUs, summing to 90 s.", "BoltzTraP2, band interpolation and Boltzmann transport (18 atoms, 10 bands, 462 irreducible k-points): 6 s on 4 vCPUs (Intel Xeon).", "Together these used 26 vCPU-minutes."]}}